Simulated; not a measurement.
{"formula": "Rb6PuO6", "space_group": "R-3", "property": "magnetic ground state among collinear orders", "method": {"name": "r²SCAN+U (U = 1 eV on Pu)", "program": "dft", "known_error": "Our tests don't give its error for the magnetic order of a compound of Np or Pu, and it can choose the wrong order, or give one to a crystal that really has none."}, "notes": ["The moments are spins alone, and a site's is that within a sphere whose radius is about 0.4 of its atom's shortest bond.", "The values with spin–orbit coupling rest on a further run, with no atom moved and the spins started along c. All the others leave it out. A small change in an actinide's spin doesn't show that the coupling matters little.", "The moments on plutonium are the spins alone, without the orbital moment, which opposes the spin and is usually as large or larger. The real moments on plutonium, and their order, may be quite different, or they may vanish."], "caution": "Some of these results are doubtful; see the notes after them.", "values": {"magnetic_order": "ferromagnetic", "kind_of_order_is_decided_in_this_method": false, "net_moment_μB_per_formula_unit": 2.0, "magnetisation_T": 0.083, "site_moments_μB": {"Pu": 2.23, "O": -0.1}, "with_spin_orbit": {"sizes_of_spin_moments_μB": {"Pu": 0.0}, "net_spin_moment_μB_per_formula_unit": 0.0}, "without_it_on_the_same_k_points": {"sizes_of_spin_moments_μB": {"Pu": 2.23}, "net_spin_moment_μB_per_formula_unit": 2.0}, "list_of_orders": [{"order": "parallel spins", "energy_meV_per_magnetic_atom": 0}, {"order": "spins opposed in 1/3 of the Pu–Pu pairs at 6.72 Å", "energy_meV_per_magnetic_atom": 0.2}, {"order": "spins opposed in 2/3 of the Pu–Pu pairs at 6.72 Å", "energy_meV_per_magnetic_atom": 0.4}, {"order": "spins opposed in all of the Pu–Pu pairs at 6.72 Å", "energy_meV_per_magnetic_atom": 0.5}]}, "structure": {"cell": {"a": 10.458, "c": 8.868}, "sites": [["Rb", "18f", 0.0474, 0.255, 0.6665], ["Pu", "3a", 0, 0, 0], ["O", "18f", 0.0341, 0.1781, 0.1382]], "relaxed_in": "r²SCAN+U (U = 1 eV on Pu)", "starting_structure": "a guess, made by putting other elements into another crystal's structure, and relaxing or resizing it with learned potentials"}, "ground_state": {"method": "r²SCAN+U", "program": "dft", "energy_above_hull_meV_per_atom": 0}, "notes_on_the_results": {"notes": ["By their coarse meshes of k-points, the list's energies can be several meV off.", "The lowest orders that were compared lie within 1 meV per magnetic atom of each other, so in this method the crystal would order only below about 10 K, if at all, unless other pairs of spins couple more strongly.", "The magnetic order is undecided, since the lowest states are too close to rank with confidence. One of them has opposed spins and no net moment, and the values are for another.", "This is the lowest state found from five collinear starts. The list's distances and energies, per Pu, are from rougher runs with fewer k-points, on the structure relaxed from parallel spins. With the full k-points, and relaxed only where that promised a gain, the best other state lies 0.2 meV per Pu higher. In the rougher runs, an opposed order at +0.5 meV per Pu has a gap in r²SCAN+U that is 0.07 eV wider than parallel spins'. The list leaves out the state without moments, which lies at +508.", "The electrons with a U may settle in several states, and this is the lowest that a search found in this cell.", "In a run with spin–orbit coupling, the spin density nearly cancels within each atom and over the cell, but it doesn't vanish. The magnetic orders were compared without the coupling, which can change which is lowest.", "A run with spin–orbit coupling can settle in several states, so it was started both afresh and from the saved density of a run without the coupling. A further start, from very small moments on Pu, ended 19 meV per Pu atom below the lower of those, which had a gap of 1.12 eV. So that further start gives the values with the coupling. In the state that is given, Pu's spin density nearly cancels within the atom, so its moment may exist only without the coupling. These starts can't rule out a still lower state. Each run that read the density was on the DFT code, and its time includes a repeat of the run that saved it."]}}